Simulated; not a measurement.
{"material": "amorphous Zr₀.₈Sr₀.₂O₁.₈ on monolayer MoS₂", "family": "amorphous insulators on monolayer channels", "design": {"channel": "MoS2", "host": "Zr", "guest": "Sr", "share": 0.2, "nitrogen": 0}, "what": "one periodic stack of amorphous Zr₀.₈Sr₀.₂O₁.₈ and monolayer MoS₂, with two interfaces", "formula": "Mo12Sr8Zr32H8O76S24", "method": "A stack is periodic, with one perfect trigonal prismatic sheet of 12 formula units between the two faces of a film of the insulator. The film was melted and quenched alone by the learned potential PET-MAD, with every mass set to 25 u, and four hydrogens on each face, which extra anions balance (two H₂O in an oxide). Restraints kept it within 21 Å, the anions apart, and each hydrogen on an anion near its face. That potential, with D3's dispersion, laid the sheet on the film and set the stack's height. Then r²SCAN+rVV10 relaxed its atoms for up to about eight steps at Γ, and r²SCAN at one other k-point lined up the sheet and the film's middle by the potentials at their atoms. The insulator's edges are medians over 6 cells of the glass alone, which PET-MAD quenched and r²SCAN relaxed. They are from PBE0 with 1/ε∞ of exact exchange, in one snapshot of PET-MAD's zero-point and 300 K vibrations. The sheet is cut from the 2H crystal, as r²SCAN+rVV10 relaxes that. Its edges are the free sheet's in HSE06, each moved as spin–orbit coupling moves r²SCAN's. The code is our DFT code, but for the crystal, the spin–orbit shifts and the glass's ε∞, which are VASP's.", "check_against_measurements": {"summary": "This method failed its check, against 20 barriers for holes by photoemission on MoS₂ and WS₂ of one or more layers. A change of insulator was 1.31 eV off (root mean square), where 0.5 was allowed and predicting no change gives 1.28. The values were 1.0 eV off, and the worst, one each of TiO₂ and ZnO, 2.5 eV. Three changes of channel on silica were 0.95 eV off, against 0.57. Six conduction edges by internal photoemission were from 0.4 eV too low to 1.4 eV too high. These figures are from before hydrogen was tethered to the anions in the melt. The channel's gap, which the barrier for electrons subtracts, is unchecked, as are the density, the permittivity and the bonds.", "properties": {}}, "caveats": ["The barriers rest on the dipoles of the film's faces, which the potential and the assumed amount of hydrogen set, and the standard errors leave that out. The potential feels no long-range field, and nothing keeps a film unpolarised. So a stack's barriers are for the film's middle, between faces whose own can differ by 2 eV. An insulator that is grown on a sheet may meet it quite differently, and its screening of the sheet's gap isn't included.", "A stack has a gap if r²SCAN gives it over 0.3 eV at its one k-point. The others are averaged in, and the mean is unsound if they are the majority.", "By our own rule, a cell is partly crystallised if its cations' strongest Bragg peak is over half a perfect crystal's. Glassy ones have 0.15 to 0.4 of it, and some lie between.", "The hybrid's gaps of these glasses can miss those of real films by about 2 eV either way. Silica's is 9.9 eV against a measured 8.9 (Afanas'ev and Stesmans, 2000).", "The quick quench leaves defects in some films, such as molecules of water, or silicon with under four anions."], "against_photoemission": "This very pair wasn't compared. In the check's ZrO₂ on monolayer MoS₂, the barrier for holes is 1.51 eV below one group's measured value. In the check's ZrO₂ on multilayer MoS₂, the barrier for holes is 0.23 eV above one group's measured value. Those two groups' measurements conflict by about 1.7 eV, once the calculated change with thickness is allowed for. This design may miss by another amount.", "this_stack": {"electron_barrier_ev": 2.713, "hole_barrier_ev": 1.026, "r2scan_gap_at_one_k_point_ev": 1.707}, "mean_of_all_stacks": {"electron_barrier_ev": 2.738, "hole_barrier_ev": 1.001, "percent_with_a_gap": 100.0}, "partly_crystallised": false, "strongest_bragg_peak_of_the_cations": 0.237, "closest_pair_across_without_hydrogen": {"atoms": "S–O", "angstrom": 2.86}, "hydrogens_on_no_anion": 0, "oxygens_with_two_or_more_hydrogens": 0, "quench_ps": 14.7, "structure_from_learned_potential": {"lattice_angstrom": [[11.0, 0.0, 0.0], [-5.5, 9.526, 0.0], [0.0, 0.0, 25.292]], "sites_fractional": [["Mo", 0.1854, 0.6744, 0.0685], ["S", 0.8542, 0.3412, 0.0064], ["S", 0.855, 0.3431, 0.1296], ["Mo", 0.3553, 0.0092, 0.069], ["S", 0.0208, 0.6752, 0.0063], ["S", 0.018, 0.6748, 0.1289], ["Mo", 0.1881, 0.1754, 0.0684], ["S", 0.8538, 0.8419, 0.0069], ["S", 0.8542, 0.8414, 0.1296], ["Mo", 0.3552, 0.5091, 0.0683], ["S", 0.0212, 0.175, 0.0069], ["S", 0.0217, 0.1754, 0.1294], ["Mo", 0.5222, 0.8417, 0.0687], ["S", 0.187, 0.5086, 0.0071], ["S", 0.1866, 0.5075, 0.1291], ["Mo", 0.5223, 0.344, 0.0679], ["S", 0.19, 0.0091, 0.0074], ["S", 0.1868, 0.0086, 0.13], ["Mo", 0.6881, 0.6751, 0.0678], ["S", 0.3543, 0.3426, 0.007], ["S", 0.3551, 0.343, 0.1298], ["Mo", 0.8544, 0.0084, 0.0684], ["S", 0.5211, 0.6761, 0.0067], ["S", 0.5233, 0.6753, 0.1293], ["Mo", 0.6896, 0.1762, 0.0682], ["S", 0.3545, 0.842, 0.0075], ["S", 0.3539, 0.8396, 0.1296], ["Mo", 0.8534, 0.5081, 0.0676], ["S", 0.5218, 0.1753, 0.0071], ["S", 0.5249, 0.1799, 0.1288], ["Mo", 0.0204, 0.8415, 0.0679], ["S", 0.6878, 0.5088, 0.0061], ["S", 0.6884, 0.5103, 0.1294], ["Mo", 0.0196, 0.3408, 0.068], ["S", 0.6879, 0.0086, 0.0071], ["S", 0.6881, 0.0093, 0.1303], ["O", 0.2855, 0.6716, 0.3264], ["O", 0.1372, 0.6708, 0.23], ["O", 0.5026, 0.8348, 0.7567], ["O", 0.0161, 0.8177, 0.4887], ["O", 0.7102, 0.7336, 0.266], ["Sr", 0.3687, 0.2452, 0.728], ["Sr", 0.0648, 0.5988, 0.7134], ["O", 0.0392, 0.0704, 0.4673], ["Zr", 0.9332, 0.9279, 0.5274], ["Zr", 0.4321, 0.1501, 0.5784], ["Zr", 0.8178, 0.4673, 0.3366], ["O", 0.8092, 0.1696, 0.5009], ["Zr", 0.5252, 0.7007, 0.2863], ["O", 0.6331, 0.7323, 0.7086], ["Zr", 0.8067, 0.6621, 0.436], ["O", 0.7327, 0.8754, 0.5573], ["Zr", 0.2717, 0.0808, 0.2869], ["Zr", 0.0297, 0.314, 0.7774], ["O", 0.2421, 0.9925, 0.5712], ["O", 0.1088, 0.2705, 0.8414], ["O", 0.8399, 0.565, 0.5143], ["O", 0.0062, 0.4894, 0.3294], ["O", 0.483, 0.4988, 0.7843], ["O", 0.5714, 0.1474, 0.5255], ["Zr", 0.018, 0.1889, 0.6468], ["O", 0.2353, 0.8768, 0.3095], ["Zr", 0.1253, 0.8885, 0.6344], ["O", 0.7408, 0.3611, 0.5851], ["O", 0.1332, 0.3379, 0.3474], ["Zr", 0.3762, 0.8164, 0.4506], ["O", 0.8515, 0.9767, 0.6843], ["Zr", 0.8839, 0.8148, 0.3105], ["O", 0.4452, 0.5495, 0.3398], ["Zr", 0.6594, 0.0345, 0.5635], ["O", 0.3671, 0.2405, 0.8844], ["O", 0.1946, 0.3591, 0.6087], ["O", 0.5745, 0.8721, 0.627], ["O", 0.4415, 0.2739, 0.6377], ["Zr", 0.535, 0.1649, 0.3947], ["O", 0.5765, 0.2015, 0.8412], ["O", 0.0427, 0.964, 0.2703], ["O", 0.736, 0.3943, 0.2624], ["Zr", 0.7718, 0.3358, 0.5073], ["O", 0.2037, 0.509, 0.764], ["O", 0.7292, 0.2567, 0.3589], ["Zr", 0.7074, 0.2319, 0.7849], ["O", 0.8977, 0.403, 0.7869], ["O", 0.5373, 0.8912, 0.2871], ["O", 0.4587, 0.1681, 0.3252], ["O", 0.6313, 0.3024, 0.7274], ["O", 0.2979, 0.9368, 0.6799], ["Sr", 0.7132, 0.5681, 0.7341], ["O", 0.8246, 0.1631, 0.613], ["O", 0.5523, 0.0903, 0.6242], ["O", 0.2139, 0.8473, 0.42], ["O", 0.4446, 0.5941, 0.5605], ["O", 0.3925, 0.0232, 0.2307], ["O", 0.2948, 0.3897, 0.4465], ["O", 0.7745, 0.8254, 0.4656], ["O", 0.1211, 0.0583, 0.6648], ["Zr", 0.4013, 0.6143, 0.7355], ["Zr", 0.4491, 0.3543, 0.4652], ["Zr", 0.138, 0.9886, 0.4247], ["O", 0.4133, 0.3128, 0.5405], ["O", 0.8688, 0.9943, 0.3386], ["O", 0.5263, 0.9861, 0.4086], ["O", 0.8217, 0.1278, 0.7942], ["Zr", 0.7532, 0.2768, 0.661], ["Zr", 0.8415, 0.5828, 0.5991], ["O", 0.9997, 0.4555, 0.5155], ["Zr", 0.7222, 0.9416, 0.7515], ["O", 0.4563, 0.6905, 0.436], ["O", 0.9099, 0.8087, 0.6002], ["Zr", 0.7191, 0.8025, 0.6355], ["O", 0.3257, 0.6958, 0.6791], ["O", 0.2536, 0.7499, 0.5165], ["Zr", 0.2846, 0.5083, 0.3853], ["O", 0.9347, 0.2073, 0.2529], ["Sr", 0.6682, 0.1446, 0.269], ["O", 0.6022, 0.5585, 0.4707], ["Sr", 0.1428, 0.4598, 0.2571], ["Sr", 0.0864, 0.2871, 0.5109], ["Sr", 0.2348, 0.6077, 0.5905], ["O", 0.3616, 0.1508, 0.4379], ["Zr", 0.0619, 0.6479, 0.4837], ["Zr", 0.0223, 0.9718, 0.7381], ["Zr", 0.1209, 0.6942, 0.355], ["O", 0.6581, 0.0843, 0.7161], ["O", 0.5365, 0.884, 0.507], ["O", 0.9414, 0.5853, 0.4145], ["Zr", 0.466, 0.9159, 0.683], ["O", 0.0004, 0.7931, 0.7087], ["O", 0.7286, 0.5833, 0.3657], ["O", 0.9517, 0.3244, 0.6894], ["O", 0.1752, 0.0936, 0.3566], ["O", 0.0777, 0.1978, 0.7293], ["O", 0.9554, 0.6768, 0.3039], ["O", 0.0323, 0.9838, 0.9025], ["O", 0.8337, 0.494, 0.6705], ["O", 0.8514, 0.8857, 0.7842], ["O", 0.6593, 0.5913, 0.6207], ["O", 0.0071, 0.0942, 0.5744], ["O", 0.6399, 0.3393, 0.4476], ["O", 0.3806, 0.6551, 0.2317], ["Sr", 0.7699, 0.0249, 0.418], ["Zr", 0.3356, 0.8128, 0.2579], ["Zr", 0.1663, 0.1362, 0.8593], ["O", 0.4023, 0.4721, 0.6864], ["O", 0.9592, 0.8334, 0.3887], ["Zr", 0.4143, 0.4333, 0.6108], ["O", 0.1907, 0.6108, 0.4245], ["O", 0.0562, 0.6773, 0.6122], ["O", 0.1858, 0.0614, 0.7905], ["O", 0.2292, 0.2259, 0.2623], ["Zr", 0.0502, 0.1523, 0.3091], ["Zr", 0.5739, 0.7164, 0.502], ["H", 0.3998, 0.0479, 0.1937], ["H", 0.744, 0.4593, 0.2353], ["H", 0.0607, 0.6779, 0.2468], ["H", 0.9341, 0.1689, 0.2185], ["H", 0.4005, 0.2889, 0.9176], ["H", 0.4652, 0.481, 0.8215], ["H", 0.9485, 0.9168, 0.9203], ["H", 0.5055, 0.2099, 0.8613]]}, "structure_after_r2scan": {"lattice_angstrom": [[11.0, 0.0, 0.0], [-5.5, 9.526, 0.0], [0.0, 0.0, 25.292]], "sites_fractional": [["Mo", 0.1954, 0.6807, 0.0662], ["S", 0.8639, 0.3476, 0.0036], ["S", 0.8643, 0.3487, 0.1274], ["Mo", 0.3636, 0.0146, 0.0664], ["S", 0.0305, 0.6818, 0.0036], ["S", 0.0277, 0.6815, 0.1268], ["Mo", 0.1977, 0.1814, 0.0661], ["S", 0.8626, 0.8475, 0.0041], ["S", 0.8641, 0.8482, 0.1279], ["Mo", 0.3641, 0.5157, 0.0665], ["S", 0.0309, 0.1809, 0.004], ["S", 0.0308, 0.1811, 0.1273], ["Mo", 0.5306, 0.8476, 0.0665], ["S", 0.1973, 0.5153, 0.0043], ["S", 0.1956, 0.5136, 0.1277], ["Mo", 0.5308, 0.3492, 0.066], ["S", 0.1984, 0.0152, 0.0042], ["S", 0.196, 0.0143, 0.128], ["Mo", 0.6973, 0.6817, 0.066], ["S", 0.364, 0.3498, 0.0049], ["S", 0.3641, 0.3486, 0.1282], ["Mo", 0.8636, 0.0142, 0.0658], ["S", 0.5303, 0.6818, 0.0044], ["S", 0.532, 0.6815, 0.1281], ["Mo", 0.6979, 0.1815, 0.0656], ["S", 0.3635, 0.8477, 0.0048], ["S", 0.3626, 0.8456, 0.1279], ["Mo", 0.8635, 0.5148, 0.0652], ["S", 0.53, 0.1812, 0.0043], ["S", 0.5329, 0.184, 0.127], ["Mo", 0.03, 0.8485, 0.0654], ["S", 0.6966, 0.5151, 0.0038], ["S", 0.6979, 0.5154, 0.1277], ["Mo", 0.0303, 0.3477, 0.0655], ["S", 0.6966, 0.0139, 0.0042], ["S", 0.6976, 0.0153, 0.1281], ["O", 0.2808, 0.6655, 0.3263], ["O", 0.1378, 0.669, 0.2281], ["O", 0.4953, 0.8361, 0.7572], ["O", 0.0144, 0.818, 0.489], ["O", 0.7074, 0.7245, 0.2657], ["Sr", 0.3535, 0.2079, 0.7221], ["Sr", 0.0533, 0.5954, 0.7161], ["O", 0.0384, 0.0711, 0.468], ["Zr", 0.9328, 0.9295, 0.5282], ["Zr", 0.4301, 0.1513, 0.5767], ["Zr", 0.8189, 0.4632, 0.3428], ["O", 0.8088, 0.172, 0.5013], ["Zr", 0.5227, 0.69, 0.2866], ["O", 0.6274, 0.7372, 0.7078], ["Zr", 0.8055, 0.6638, 0.4379], ["O", 0.7329, 0.8783, 0.5575], ["Zr", 0.2744, 0.0767, 0.2886], ["Zr", 0.0247, 0.3114, 0.7776], ["O", 0.2385, 0.9939, 0.5714], ["O", 0.106, 0.2657, 0.8416], ["O", 0.8386, 0.566, 0.5152], ["O", 0.0061, 0.4841, 0.334], ["O", 0.491, 0.5416, 0.7928], ["O", 0.5708, 0.1516, 0.5237], ["Zr", 0.0146, 0.188, 0.6479], ["O", 0.2355, 0.8722, 0.3093], ["Zr", 0.1232, 0.8886, 0.6351], ["O", 0.7432, 0.3614, 0.5852], ["O", 0.1329, 0.3312, 0.3459], ["Zr", 0.3747, 0.8145, 0.4514], ["O", 0.8489, 0.975, 0.6851], ["Zr", 0.8801, 0.8058, 0.3121], ["O", 0.4415, 0.5435, 0.3417], ["Zr", 0.6591, 0.0373, 0.563], ["O", 0.3539, 0.2176, 0.8884], ["O", 0.1959, 0.3608, 0.612], ["O", 0.5736, 0.8751, 0.6267], ["O", 0.4468, 0.2775, 0.6364], ["Zr", 0.5338, 0.1631, 0.3979], ["O", 0.5759, 0.1967, 0.8451], ["O", 0.0413, 0.9559, 0.2726], ["O", 0.7392, 0.3861, 0.2674], ["Zr", 0.7715, 0.3392, 0.5071], ["O", 0.1967, 0.5066, 0.7639], ["O", 0.7316, 0.2498, 0.364], ["Zr", 0.7022, 0.2287, 0.7864], ["O", 0.8919, 0.3989, 0.7878], ["O", 0.5368, 0.8819, 0.2875], ["O", 0.4611, 0.1645, 0.3275], ["O", 0.6197, 0.2916, 0.7283], ["O", 0.3021, 0.9508, 0.6802], ["Sr", 0.6735, 0.5443, 0.728], ["O", 0.8235, 0.1624, 0.6138], ["O", 0.5508, 0.0918, 0.6228], ["O", 0.2134, 0.847, 0.4207], ["O", 0.4468, 0.5979, 0.5633], ["O", 0.3999, 0.0208, 0.232], ["O", 0.29, 0.3896, 0.4472], ["O", 0.7736, 0.8272, 0.4658], ["O", 0.1203, 0.0589, 0.6656], ["Zr", 0.3954, 0.6149, 0.7367], ["Zr", 0.4467, 0.3574, 0.4654], ["Zr", 0.1385, 0.9889, 0.4263], ["O", 0.4093, 0.3153, 0.5408], ["O", 0.8653, 0.9888, 0.338], ["O", 0.5252, 0.9836, 0.4095], ["O", 0.8156, 0.126, 0.7948], ["Zr", 0.7494, 0.2734, 0.6615], ["Zr", 0.8393, 0.5818, 0.6004], ["O", 0.9999, 0.4575, 0.517], ["Zr", 0.7139, 0.9379, 0.7519], ["O", 0.4536, 0.6881, 0.4372], ["O", 0.9092, 0.8094, 0.6004], ["Zr", 0.7168, 0.8041, 0.6354], ["O", 0.3206, 0.6984, 0.6792], ["O", 0.2518, 0.7497, 0.5176], ["Zr", 0.2778, 0.5042, 0.3852], ["O", 0.934, 0.2022, 0.252], ["Sr", 0.6721, 0.1379, 0.2755], ["O", 0.6013, 0.5604, 0.4724], ["Sr", 0.1345, 0.4556, 0.2587], ["Sr", 0.0857, 0.2878, 0.5123], ["Sr", 0.2303, 0.6062, 0.5916], ["O", 0.3606, 0.1514, 0.4401], ["Zr", 0.0611, 0.6485, 0.4847], ["Zr", 0.0112, 0.9672, 0.7383], ["Zr", 0.1192, 0.694, 0.3563], ["O", 0.6562, 0.0827, 0.7156], ["O", 0.5346, 0.8851, 0.5079], ["O", 0.9387, 0.5837, 0.4158], ["Zr", 0.4634, 0.9163, 0.6826], ["O", 0.0013, 0.7955, 0.7085], ["O", 0.7311, 0.5889, 0.3665], ["O", 0.9476, 0.3228, 0.6907], ["O", 0.1779, 0.0921, 0.3572], ["O", 0.072, 0.1934, 0.7303], ["O", 0.9547, 0.6694, 0.3056], ["O", 0.0096, 0.9711, 0.9], ["O", 0.8249, 0.4896, 0.6717], ["O", 0.8469, 0.8903, 0.7872], ["O", 0.6592, 0.5927, 0.6228], ["O", 0.0069, 0.0954, 0.5754], ["O", 0.6407, 0.3461, 0.4465], ["O", 0.3777, 0.6479, 0.2318], ["Sr", 0.772, 0.0296, 0.4179], ["Zr", 0.3365, 0.8076, 0.2592], ["Zr", 0.1578, 0.1276, 0.8589], ["O", 0.4115, 0.4697, 0.6911], ["O", 0.9621, 0.8334, 0.389], ["Zr", 0.413, 0.4347, 0.6129], ["O", 0.1892, 0.6109, 0.4254], ["O", 0.0533, 0.6765, 0.614], ["O", 0.1765, 0.053, 0.7905], ["O", 0.2276, 0.2157, 0.2606], ["Zr", 0.0491, 0.1433, 0.3082], ["Zr", 0.573, 0.7182, 0.5031], ["H", 0.4103, 0.0506, 0.1956], ["H", 0.7367, 0.451, 0.2425], ["H", 0.0618, 0.6779, 0.2444], ["H", 0.9343, 0.1622, 0.218], ["H", 0.3951, 0.2804, 0.9179], ["H", 0.4619, 0.5179, 0.8289], ["H", 0.9158, 0.9113, 0.887], ["H", 0.4983, 0.1981, 0.8631]]}, "definitions": "The barrier for holes is the channel's valence edge less the insulator's, and that for electrons is the insulator's conduction edge less the channel's. By our own rule, the glass's valence edge passes over one filled level for every 20 anions, which in oxides usually puts it 0.2 to 0.7 eV under the highest, and with nitrogen can put it further. Its conduction edge passes over up to as many empty levels that are spread over fewer than ten atoms.", "run_times": ["r²SCAN and HSE06 on the channel in our DFT code, 2 runs (3 to 12 atoms): 8 to 30 s each on 16 vCPUs (AMD EPYC, Intel Xeon).", "melt, quench and vibrations of the glass with PET-MAD, 6 runs (98 atoms): 1,783 to 4,442 s each on 4 vCPUs (AMD EPYC).", "r²SCAN relaxation of the glass in our DFT code, 6 runs (98 atoms): 86 to 854 s each on 16 vCPUs (AMD EPYC).", "levels of the glass in our DFT code, once with HSE06 and twice with dielectric-dependent PBE0, 6 runs (98 atoms): 192 to 297 s each on 16 vCPUs (AMD EPYC, Intel Xeon).", "melt and quench of the film with PET-MAD, 16 runs (124 atoms): 1,060 to 4,736 s each on 4 vCPUs (AMD EPYC, Intel Xeon).", "relaxation of the sheet on the film with PET-MAD and D3, 16 runs (160 atoms): 455 to 1,430 s each on 4 vCPUs (AMD EPYC, Intel Xeon).", "r²SCAN+rVV10 relaxation of the stack in our DFT code, 16 runs (160 atoms): 55 to 274 s each on 16 vCPUs (AMD EPYC, Intel Xeon)."]}